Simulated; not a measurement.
{"material": "MgIr₂ on ZnO(0001)", "family": "contacts to zinc oxide and gallium oxide", "design": {"semiconductor": "ZnO", "face": "(0001)", "contact": "MgIr2"}, "name": "MgIr₂ on ZnO(0001)", "semiconductor": "ZnO", "semiconductor_face": "(0001)", "contact": "MgIr2", "contact_structure": "relaxed from COD 7222586", "contact_space_group": "P6_3/mmc", "spin": "none, so any magnetic order is left out", "terminating_element": null, "segregated_element": null, "method": "Periodic cells of alternating semiconductor and contact, each with two interfaces and its own orientation of the contact, which takes the strain. The learned potential PET-MAD chose each cell's endings and arrangement. Our DFT code then relaxed all but the semiconductor's middle in r²SCAN (PAW, 480 eV). A barrier joins r²SCAN's Fermi level to the bulk's HSE06 band edges through the electrostatic potential in that middle, with spin–orbit coupling in the valence edge. It is the named face's, and the interface energy is the mean of that face's and the opposite one's. The interface energy is against the bulk semiconductor and the strained contact, whose strain energy is the learned potential's, at the chemical potentials given, which are in the middle of any range that is left free, and against the pure element for any added atoms. That with no reservoir has each cell at the potentials that favour it least, of those that the two crystals allow. A relaxation has settled once its forces are under 0.12 eV/Å and the next step promises under 0.03 eV, or once they are under 0.35 eV/Å and two steps have gained under 0.03 eV.", "check_against_measurements": {"summary": "This method failed its comparison with measurements on such contacts. Against published electron barriers of 28 contacts on ZnO and β-Ga₂O₃, it was 0.57 eV off (root mean square), and 0.28 eV too low on average. The difference between two contacts was 0.75 eV off, which is worse than the 0.25 eV of predicting none, as it makes barriers vary with the metal far more than measured ones do. Compounds and interface energies are unchecked. That comparison came before the search was made to favour stoichiometric faces, and a rerun of most of its cases was still worse than predicting none. The calculated gaps of ZnO and β-Ga₂O₃ are only 2.50 and 4.19 eV, against a measured 3.35 (as quoted in Allen's thesis, University of Canterbury, 2008) and 4.88 (as quoted by Mock et al., Physical Review B 96, 245205, 2017), so hole barriers are probably too low. So these values are this method's, and aren't known to be a real contact's.", "properties": {}}, "notes": ["on this polar face the barrier is rough, as the potential's slope in the semiconductor's middle is followed in a straight line to the face", "every interface is clean and at 0 K; the search lets the outer 3 to 4 Å of each crystal mix, which for a reactive metal can take up most or all of the contact, as that may be only 11 Å thick", "the search is short and can miss the lowest arrangement, and the barriers have no image lowering or band bending", "the k-mesh is shifted to leave out the zone's centre, so states at a band's very edge aren't sampled; a negative barrier means that the Fermi level lies in the band, and its size is rough", "VASP supplied the band edges' small steps from the k-mesh to the true extrema, and the spin–orbit shift", "in choosing the cells, any more or less O than a stoichiometric face has was priced at whichever end of the semiconductor's range of chemical potentials favours it least", "the search could add or remove outer atoms, so the element that meets the contact needn't be the one that usually ends this face"], "caution": "Some of these results are doubtful; see the notes after them.", "electron_barrier_eV": -1.27, "hole_barrier_eV": 3.77, "hse06_band_gap_eV": 2.5, "interface_energy_J_per_m2": -0.03, "interface_energy_with_no_reservoir_J_per_m2": 0.51, "values_are": "means over the cells", "cells_without_a_result": 0, "barrier_standard_error_eV": 0.27, "barrier_standard_error_is": "from the 0.27 eV by which such a contact's cells usually scatter", "chemical_potentials_against_the_elements_eV": {"Zn": -1.64, "O": -1.64, "Mg": -0.48, "Ir": -0.24}, "cells": [{"contact_face": "(0001)", "contact_strains_percent": [-4.2, -4.2], "area_angstrom2": 63.6, "formula": "Ir45Mg28O63Zn62", "electron_barrier_eV": -1.27, "hole_barrier_eV": 3.77, "interface_energy_J_per_m2": -0.03, "rough_electron_barrier_at_the_opposite_face_eV": 0.31, "depth_of_the_deepest_atom_whose_bonding_differs_from_the_bulks_angstrom": 5.5, "k_mesh": [4, 4, 1], "largest_force_eV_per_angstrom": 0.119, "relaxation_settled": true, "thickest_mixed_layer_angstrom": 2.9, "contact_atoms": 73, "contact_atoms_over_3.6_angstrom_from_the_semiconductors": 49, "structure_from_the_learned_potential": {"lattice_angstrom": [[-1.619, 8.415, 0.0], [-6.478, -5.61, 0.0], [3.391, 3.337, 42.151]], "species": ["Mg", "Mg", "Mg", "Ir", "Ir", "Ir", "Ir", "Ir", "Ir", "Ir", "Ir", "Ir", "Zn", "Mg", "Mg", "Mg", "Mg", "O", "O", "O", "O", "O", "O", "O", "Zn", "Mg", "Zn", "Zn", "Zn", "Zn", "Zn", "O", "O", "O", "O", "O", "O", "O", "Zn", "Zn", "Zn", "Zn", "Zn", "Zn", "Zn", "O", "O", "O", "O", "O", "O", "O", "Zn", "Zn", "Zn", "Zn", "Zn", "Zn", "Zn", "O", "O", "O", "O", "O", "O", "O", "Zn", "Zn", "Zn", "Zn", "Zn", "Zn", "Zn", "O", "O", "O", "O", "O", "O", "O", "Zn", "Zn", "Zn", "Zn", "Zn", "Zn", "Zn", "O", "O", "O", "O", "O", "O", "O", "Zn", "Zn", "Zn", "Zn", "Zn", "Zn", "Zn", "O", "O", "O", "O", "O", "O", "O", "Zn", "Zn", "Zn", "Zn", "Zn", "Zn", "Zn", "Zn", "Zn", "Zn", "Zn", "O", "O", "O", "Zn", "O", "O", "O", "O", "Zn", "Zn", "Mg", "Zn", "O", "Zn", "O", "O", "O", "O", "O", "O", "Zn", "Mg", "Zn", "Zn", "Zn", "Mg", "Mg", "Mg", "Ir", "Ir", "Ir", "Ir", "Ir", "Ir", "Ir", "Ir", "Ir", "Mg", "Mg", "Mg", "Ir", "Ir", "Ir", "Mg", "Mg", "Mg", "Ir", "Ir", "Ir", "Ir", "Ir", "Ir", "Ir", "Ir", "Ir", "Mg", "Mg", "Mg", "Ir", "Ir", "Ir", "Mg", "Mg", "Mg", "Ir", "Ir", "Ir", "Ir", "Ir", "Ir", "Ir", "Ir", "Ir", "Mg", "Mg", "Mg", "Ir", "Ir", "Ir"], "cartesian_positions_angstrom": [[-3.118, 2.224, -16.295], [-4.712, -2.538, -16.038], [-1.479, 6.854, -15.924], [-1.457, 0.587, -14.705], [-4.735, 4.072, -14.531], [-6.247, -0.936, -14.324], [-5.634, -4.627, -14.392], [-3.924, -0.268, -14.49], [-5.772, 1.62, -14.318], [-2.224, 4.373, -14.359], [-3.63, 6.409, -14.303], [-3.283, 2.085, -13.798], [-0.838, 2.657, -13.012], [-4.453, -2.589, -12.868], [-7.676, 0.925, -12.438], [-2.045, 0.012, -12.248], [-3.384, 3.848, -11.871], [-1.793, 8.209, -11.048], [-4.862, -2.734, -10.917], [-6.569, 0.156, -10.875], [-1.637, 2.845, -10.881], [-3.201, 5.469, -10.729], [-4.728, 2.952, -10.652], [-3.142, -0.089, -10.656], [-6.467, -3.842, -10.346], [-4.929, -0.836, -10.262], [-6.388, 2.014, -10.199], [-3.212, 1.783, -10.064], [-1.476, 4.665, -10.019], [-4.993, 4.805, -9.968], [-1.576, -1.147, -9.922], [-6.469, -3.766, -8.335], [-4.895, -0.915, -8.26], [-6.469, 1.914, -8.226], [-3.226, 1.846, -8.116], [-1.59, 4.656, -8.094], [-4.885, 4.719, -8.054], [-1.601, -0.967, -8.028], [-1.578, 2.754, -7.528], [-4.846, 2.81, -7.511], [-3.283, -0.041, -7.506], [-4.936, -2.755, -7.534], [-6.448, -5.577, -7.516], [-6.452, 0.054, -7.518], [-3.215, 5.559, -7.421], [-4.881, -2.794, -5.569], [-6.474, 0.014, -5.555], [-3.246, -0.005, -5.54], [-4.859, 2.807, -5.543], [0.008, 0.012, -5.557], [-1.608, 2.794, -5.562], [-3.234, 5.599, -5.476], [-6.477, -3.741, -4.891], [-1.6, 4.66, -4.9], [-4.864, -0.932, -4.896], [-6.477, 1.876, -4.898], [-1.615, -0.926, -4.905], [-3.237, 1.87, -4.908], [-4.884, 4.678, -4.905], [-6.478, -3.74, -2.929], [-1.619, 4.675, -2.929], [-4.858, -0.935, -2.929], [-6.478, 1.87, -2.929], [-1.619, -0.935, -2.929], [-3.239, 1.87, -2.929], [-4.858, 4.675, -2.929], [-4.858, -2.805, -2.296], [-6.478, 0.0, -2.296], [-3.239, 0.0, -2.296], [-4.858, 2.805, -2.296], [0.0, 0.0, -2.296], [-1.619, 2.805, -2.296], [-3.239, 5.61, -2.296], [-4.858, -2.805, -0.316], [-6.478, 0.0, -0.316], [-3.239, 0.0, -0.316], [-4.858, 2.805, -0.316], [0.0, 0.0, -0.316], [-1.619, 2.805, -0.316], [-3.239, 5.61, -0.316], [-6.478, -3.74, 0.316], [-1.619, 4.675, 0.316], [-4.858, -0.935, 0.316], [-6.478, 1.87, 0.316], [-1.619, -0.935, 0.316], [-3.239, 1.87, 0.316], [-4.858, 4.675, 0.316], [-6.478, -3.74, 2.296], [-1.619, 4.675, 2.296], [-4.858, -0.935, 2.296], [-6.478, 1.87, 2.296], [-1.619, -0.935, 2.296], [-3.239, 1.87, 2.296], [-4.858, 4.675, 2.296], [-4.858, -2.805, 2.929], [-6.478, 0.0, 2.929], [-3.239, 0.0, 2.929], [-4.858, 2.805, 2.929], [0.0, 0.0, 2.929], [-1.619, 2.805, 2.929], [-3.239, 5.61, 2.929], [-4.852, -2.825, 4.899], [-6.484, 0.005, 4.936], [-3.253, -0.014, 4.909], [-4.851, 2.826, 4.988], [-0.018, 0.02, 4.999], [-1.601, 2.813, 4.962], [-3.249, 5.604, 4.924], [-6.44, -3.693, 5.568], [-1.639, 4.699, 5.536], [-4.86, -0.971, 5.52], [-6.48, 1.872, 5.289], [-1.666, -0.96, 5.526], [-3.219, 1.836, 5.468], [-4.868, 4.733, 5.584], [-0.059, 0.013, 7.873], [-3.271, -0.064, 8.306], [-1.628, 2.816, 7.842], [-4.806, 2.826, 7.874], [-1.631, -0.97, 7.518], [-4.909, 4.702, 7.586], [-3.227, 1.829, 7.488], [-6.412, -0.084, 8.152], [-6.431, -3.707, 7.639], [-1.629, 4.711, 7.542], [-6.476, 1.952, 8.247], [-4.906, -1.051, 7.445], [-3.289, 5.616, 8.272], [-4.822, -2.781, 8.504], [-6.563, 1.811, 10.278], [-1.391, 4.324, 10.479], [-6.363, -0.147, 10.161], [-4.328, -0.628, 10.325], [-3.143, 5.067, 10.12], [-4.65, -2.651, 10.516], [-1.716, 8.001, 11.222], [-5.426, 2.767, 11.515], [-1.195, 2.789, 11.555], [-3.371, 0.286, 11.764], [-4.826, 4.688, 11.534], [-1.488, 0.856, 11.873], [-2.777, 6.436, 11.513], [-5.761, -2.807, 12.203], [-4.213, 1.84, 12.689], [-6.926, 2.57, 12.963], [-3.639, -0.835, 13.325], [-1.804, 3.499, 13.34], [-3.433, 5.565, 13.659], [-0.202, 1.536, 14.454], [-5.311, 0.964, 14.804], [-4.223, -3.366, 14.163], [-1.186, 5.778, 14.797], [-5.874, -1.51, 14.74], [-1.257, -0.679, 14.783], [-2.705, 1.337, 14.819], [-4.239, 3.398, 14.959], [-6.776, 2.732, 16.225], [-3.545, -1.037, 16.309], [-1.858, 3.585, 16.328], [-5.546, -3.031, 16.686], [-2.494, 6.371, 16.878], [-4.071, 1.779, 16.967], [-4.558, 4.546, 17.496], [-6.21, -0.054, 17.403], [-1.384, 0.814, 17.384], [-1.342, 7.446, 18.803], [-2.92, 2.732, 19.041], [-4.554, -1.926, 18.772], [-5.402, -4.286, 19.172], [-2.086, 5.035, 19.266], [-3.778, 0.347, 19.347], [-5.436, 2.276, 19.087], [-0.555, 3.189, 18.677], [-2.185, -1.5, 19.064], [-4.585, 4.632, 20.622], [-6.207, -0.042, 20.665], [-1.333, 0.9, 20.616], [-5.694, -2.769, 21.124], [-2.386, 6.577, 21.226], [-4.059, 1.917, 21.295], [-6.752, 2.75, 21.805], [-1.893, 3.717, 21.839], [-3.514, -0.937, 21.823], [-3.55, 5.57, 23.216], [-5.163, 0.914, 23.35], [-0.298, 1.796, 23.171], [-4.31, 3.29, 23.781], [-5.928, -1.444, 23.524], [-1.11, -0.485, 23.624], [-4.291, -3.348, 23.175], [-1.06, 6.014, 23.393], [-2.669, 1.396, 23.388], [-6.751, 2.752, 25.066], [-1.868, 3.632, 25.128], [-3.496, -1.04, 24.937], [-5.627, -2.986, 25.51], [-2.482, 6.357, 25.582], [-3.997, 1.672, 25.652]]}, "structure_relaxed_in_r2scan": {"lattice_angstrom": [[-1.619, 8.415, 0.0], [-6.478, -5.61, 0.0], [3.266, 3.396, 42.222]], "species": ["Mg", "Mg", "Mg", "Ir", "Ir", "Ir", "Ir", "Ir", "Ir", "Ir", "Ir", "Ir", "Zn", "Mg", "Mg", "Mg", "Mg", "O", "O", "O", "O", "O", "O", "O", "Zn", "Mg", "Zn", "Zn", "Zn", "Zn", "Zn", "O", "O", "O", "O", "O", "O", "O", "Zn", "Zn", "Zn", "Zn", "Zn", "Zn", "Zn", "O", "O", "O", "O", "O", "O", "O", "Zn", "Zn", "Zn", "Zn", "Zn", "Zn", "Zn", "O", "O", "O", "O", "O", "O", "O", "Zn", "Zn", "Zn", "Zn", "Zn", "Zn", "Zn", "O", "O", "O", "O", "O", "O", "O", "Zn", "Zn", "Zn", "Zn", "Zn", "Zn", "Zn", "O", "O", "O", "O", "O", "O", "O", "Zn", "Zn", "Zn", "Zn", "Zn", "Zn", "Zn", "O", "O", "O", "O", "O", "O", "O", "Zn", "Zn", "Zn", "Zn", "Zn", "Zn", "Zn", "Zn", "Zn", "Zn", "Zn", "O", "O", "O", "Zn", "O", "O", "O", "O", "Zn", "Zn", "Mg", "Zn", "O", "Zn", "O", "O", "O", "O", "O", "O", "Zn", "Mg", "Zn", "Zn", "Zn", "Mg", "Mg", "Mg", "Ir", "Ir", "Ir", "Ir", "Ir", "Ir", "Ir", "Ir", "Ir", "Mg", "Mg", "Mg", "Ir", "Ir", "Ir", "Mg", "Mg", "Mg", "Ir", "Ir", "Ir", "Ir", "Ir", "Ir", "Ir", "Ir", "Ir", "Mg", "Mg", "Mg", "Ir", "Ir", "Ir", "Mg", "Mg", "Mg", "Ir", "Ir", "Ir", "Ir", "Ir", "Ir", "Ir", "Ir", "Ir", "Mg", "Mg", "Mg", "Ir", "Ir", "Ir"], "cartesian_positions_angstrom": [[-3.05, 2.188, -16.33], [-4.627, -2.594, -15.971], [-1.352, 6.827, -15.895], [-1.346, 0.602, -14.785], [-4.639, 4.059, -14.352], [-6.157, -0.92, -14.257], [-5.524, -4.729, -14.416], [-3.85, -0.237, -14.617], [-5.634, 1.63, -14.288], [-2.14, 4.422, -14.304], [-3.602, 6.421, -14.46], [-3.149, 2.06, -13.815], [-0.689, 2.595, -13.208], [-4.398, -2.593, -12.868], [-7.599, 0.875, -12.494], [-2.013, 0.003, -12.297], [-3.285, 3.749, -11.786], [-1.794, 8.242, -11.036], [-4.866, -2.742, -10.909], [-6.58, 0.165, -10.841], [-1.69, 2.849, -10.732], [-3.206, 5.442, -10.69], [-4.715, 2.919, -10.59], [-3.123, -0.106, -10.679], [-6.502, -3.805, -10.371], [-4.926, -0.832, -10.295], [-6.41, 2.034, -10.213], [-3.212, 1.732, -10.004], [-1.478, 4.692, -9.978], [-4.991, 4.79, -9.984], [-1.567, -1.153, -9.942], [-6.472, -3.768, -8.331], [-4.896, -0.913, -8.275], [-6.481, 1.916, -8.216], [-3.236, 1.828, -8.055], [-1.589, 4.663, -8.043], [-4.895, 4.724, -8.048], [-1.604, -0.973, -8.033], [-1.578, 2.752, -7.532], [-4.86, 2.817, -7.522], [-3.283, -0.065, -7.498], [-4.944, -2.755, -7.549], [-6.457, -5.575, -7.523], [-6.445, 0.062, -7.52], [-3.227, 5.56, -7.424], [-4.885, -2.793, -5.572], [-6.47, 0.014, -5.549], [-3.248, -0.014, -5.529], [-4.862, 2.809, -5.541], [0.007, 0.01, -5.552], [-1.609, 2.791, -5.552], [-3.237, 5.599, -5.471], [-6.478, -3.741, -4.895], [-1.6, 4.659, -4.908], [-4.868, -0.936, -4.897], [-6.477, 1.878, -4.901], [-1.613, -0.928, -4.906], [-3.241, 1.869, -4.917], [-4.887, 4.679, -4.91], [-6.478, -3.74, -2.929], [-1.619, 4.675, -2.929], [-4.858, -0.935, -2.929], [-6.478, 1.87, -2.929], [-1.619, -0.935, -2.929], [-3.239, 1.87, -2.929], [-4.858, 4.675, -2.929], [-4.858, -2.805, -2.296], [-6.478, 0.0, -2.296], [-3.239, 0.0, -2.296], [-4.858, 2.805, -2.296], [0.0, 0.0, -2.296], [-1.619, 2.805, -2.296], [-3.239, 5.61, -2.296], [-4.858, -2.805, -0.316], [-6.478, 0.0, -0.316], [-3.239, 0.0, -0.316], [-4.858, 2.805, -0.316], [0.0, 0.0, -0.316], [-1.619, 2.805, -0.316], [-3.239, 5.61, -0.316], [-6.478, -3.74, 0.316], [-1.619, 4.675, 0.316], [-4.858, -0.935, 0.316], [-6.478, 1.87, 0.316], [-1.619, -0.935, 0.316], [-3.239, 1.87, 0.316], [-4.858, 4.675, 0.316], [-6.478, -3.74, 2.296], [-1.619, 4.675, 2.296], [-4.858, -0.935, 2.296], [-6.478, 1.87, 2.296], [-1.619, -0.935, 2.296], [-3.239, 1.87, 2.296], [-4.858, 4.675, 2.296], [-4.858, -2.805, 2.929], [-6.478, 0.0, 2.929], [-3.239, 0.0, 2.929], [-4.858, 2.805, 2.929], [0.0, 0.0, 2.929], [-1.619, 2.805, 2.929], [-3.239, 5.61, 2.929], [-4.852, -2.823, 4.894], [-6.483, 0.001, 4.932], [-3.257, -0.022, 4.9], [-4.854, 2.828, 4.981], [-0.019, 0.019, 4.991], [-1.598, 2.808, 4.974], [-3.257, 5.604, 4.92], [-6.426, -3.7, 5.58], [-1.642, 4.707, 5.536], [-4.857, -0.971, 5.546], [-6.482, 1.872, 5.259], [-1.669, -0.958, 5.543], [-3.228, 1.823, 5.482], [-4.875, 4.733, 5.6], [-0.071, 0.017, 7.937], [-3.266, -0.08, 8.338], [-1.628, 2.806, 7.795], [-4.822, 2.81, 7.897], [-1.622, -0.98, 7.53], [-4.929, 4.684, 7.599], [-3.238, 1.82, 7.511], [-6.405, -0.098, 8.181], [-6.422, -3.708, 7.663], [-1.628, 4.705, 7.55], [-6.493, 1.951, 8.306], [-4.903, -1.061, 7.471], [-3.296, 5.606, 8.275], [-4.817, -2.772, 8.543], [-6.579, 1.77, 10.312], [-1.438, 4.34, 10.524], [-6.385, -0.183, 10.177], [-4.34, -0.653, 10.386], [-3.183, 5.041, 10.119], [-4.676, -2.692, 10.554], [-1.766, 7.961, 11.189], [-5.462, 2.706, 11.571], [-1.249, 2.792, 11.557], [-3.39, 0.291, 11.818], [-4.876, 4.62, 11.566], [-1.508, 0.863, 11.797], [-2.905, 6.453, 11.477], [-5.802, -2.752, 12.238], [-4.244, 1.822, 12.797], [-6.971, 2.504, 12.997], [-3.648, -0.818, 13.386], [-1.84, 3.47, 13.382], [-3.493, 5.547, 13.637], [-0.218, 1.494, 14.445], [-5.326, 0.916, 14.923], [-4.24, -3.442, 14.208], [-1.234, 5.764, 14.838], [-5.904, -1.523, 14.619], [-1.277, -0.718, 14.776], [-2.694, 1.326, 14.953], [-4.248, 3.367, 15.046], [-6.82, 2.725, 16.247], [-3.589, -1.03, 16.326], [-1.866, 3.607, 16.348], [-5.59, -3.015, 16.632], [-2.51, 6.371, 16.934], [-4.129, 1.776, 17.08], [-4.604, 4.545, 17.565], [-6.272, -0.012, 17.521], [-1.472, 0.804, 17.502], [-1.423, 7.477, 18.948], [-2.974, 2.733, 19.247], [-4.662, -1.86, 18.768], [-5.39, -4.271, 19.029], [-2.142, 5.03, 19.224], [-3.818, 0.344, 19.473], [-5.483, 2.27, 19.246], [-0.642, 3.15, 18.654], [-2.265, -1.508, 19.096], [-4.619, 4.646, 20.648], [-6.281, -0.078, 20.652], [-1.323, 0.876, 20.634], [-5.738, -2.815, 21.084], [-2.443, 6.538, 21.281], [-4.091, 1.905, 21.454], [-6.761, 2.723, 21.903], [-1.917, 3.68, 21.922], [-3.477, -0.933, 21.915], [-3.514, 5.51, 23.436], [-5.186, 0.948, 23.571], [-0.286, 1.8, 23.254], [-4.338, 3.302, 23.942], [-5.906, -1.417, 23.332], [-1.094, -0.468, 23.575], [-4.265, -3.335, 23.113], [-1.069, 6.007, 23.441], [-2.684, 1.394, 23.564], [-6.793, 2.813, 25.099], [-1.873, 3.664, 25.102], [-3.508, -1.022, 24.928], [-5.649, -2.901, 25.482], [-2.466, 6.463, 25.671], [-4.035, 1.64, 25.822]]}}], "notes_on_the_results": {"notes": ["in cell 1 one or more of the contact's atoms have at least four O neighbours, as in their oxide, which the mixed layer's thickness can miss; the barrier is that of this reacted interface", "at electron barriers under 0.37 eV the Fermi level is inside r²SCAN's own conduction band, whose electrons may hold the barrier up", "in its cell the two crystals have mixed, so the interface isn't abrupt: the barrier there is that of the mixed layer found, and not of the contact's own crystal and face, and the interface energy includes the heat of that reaction, as far as this thin cell and short search let it go", "the search could add or remove atoms at the chemical potentials given, as if from a reservoir, and the interface energy includes what that gained; had the two crystals been their only source, with pure elements left over, the same cells would give 0.51 J/m², or less if those elements reacted in turn"]}, "run_times": ["structure search with the learned potential PET-MAD (198 atoms): 1,226 s on 16 vCPUs (AMD EPYC).", "r²SCAN relaxation in our DFT code (198 atoms): 671 s on 16 vCPUs (AMD EPYC).", "r²SCAN single point in our DFT code (198 atoms): 1,641 s on 16 vCPUs (AMD EPYC)."]}